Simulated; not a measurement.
{"formula": "MgHg2Se2S", "space_group": "Cmc2_1", "property": "second-order optical susceptibility", "method": {"name": "r²SCAN perturbation theory to third order, for the electrons at low frequency with the ions held, on the structure from r²SCAN+rVV10", "program": "The DFT code, with our own scripts for the figures over directions", "known_error": "In our tests on CdTe, ZnGeP₂, GaAs and ZnO, whose gaps in r²SCAN are under 1.5 eV, the largest entries were 1.2, 1.2, 1.35 and 3.2 times those measured with infrared light (ZnO's by Zu et al., arXiv:2304.14532), and a smaller entry was far rougher."}, "notes": ["The response has local fields but no excitons, and keeps r²SCAN's own gap, which is about 0.8 eV on its k-mesh, though a mesh can miss the band edges.", "d is half of χ⁽²⁾, in Voigt's notation with x, y and z along a, b and c. Symmetry, and Kleinman's at low frequency, gives the entries that aren't listed, and all change sign in the inverted crystal.", "A powder's d is Kurtz and Perry's root mean square over orientations, which ignores phase matching. The largest d is a size, without its sign.", "The tests that give the known error had no compound of Hg.", "The values leave out spin–orbit coupling.", "The remaining notes are on the crystal's structure and ground state.", "Without spin–orbit coupling, a narrow gap in r²SCAN+rVV10 of a compound of Sb, Te, Hg or Tl can be too wide as well as too narrow."], "values": {"powder_d_pm_per_V": 30.0, "largest_d_with_pump_and_harmonic_polarised_alike_pm_per_V": 47.7, "light_polarised_for_that_d": "along c", "d_pm_per_V": {"d33": 47.7, "d32": -31.4, "d31": -27.5}, "refractive_indices_for_light_polarised": {"along a": 2.697, "along b": 2.69, "along c": 2.689}, "miller_ratio_pm_per_V": 0.123}, "structure": {"cell": {"a": 12.689, "b": 7.304, "c": 6.915}, "sites": [["Mg", "4a", 0, 0.1529, 0], ["Hg", "8b", 0.1619, 0.3232, 0.4789], ["Se", "8b", 0.1591, 0.3288, 0.8652], ["S", "4a", 0, 0.1498, 0.3524]], "relaxed_in": "r²SCAN+rVV10", "starting_structure": "a calculated one from the Alexandria database"}, "ground_state": {"method": "r²SCAN+rVV10", "program": "dft", "energy_above_hull_meV_per_atom": 85, "magnetic_order": "none"}, "notes_on_the_results": {"notes": ["Miller's ratio is the powder's d over the cube of the mean linear susceptibility. The run bounds its own numerical error at 0.03 pm/V in an entry of d."]}, "run_times": {"this_property": ["r²SCAN DFPT Raman tensors and χ⁽²⁾ with their ground state (12 atoms, 4×4×4 k-mesh, 6×6×6 k-mesh for the density and further k-points of its own for the field's response): 20 min on 16 vCPUs (AMD EPYC)."]}}